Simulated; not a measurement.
{"formula": "CuPd2Te4", "space_group": "C2/m", "property": "electric field gradients and quadrupole couplings", "method": {"name": "r²SCAN", "program": "dft", "known_error": "In our tests on 74 crystals, 83 quadrupole couplings of various elements lay typically 10% from the measured ones, and within 25% four times in five, though small ones can be far off."}, "notes": ["The gradients are for atoms at rest. Vzz is the tensor's principal value of largest size. A coupling is the size of eQVzz/h, for the isotope's tabulated quadrupole moment Q (Stone, IAEA, INDC(NDS)-0833, 2021). A site's number counts its element's sites in the structure's order.", "Spin–orbit coupling is left out, which can move the gradients at and beside Te. In our tests it moved some heavy elements' by next to nothing, and Bi's in Bi₂Se₃ by over half."], "caution": "Some of these results are doubtful; see the notes after them.", "values": {"sites": {"Cu": {"Vzz_1e21_V_per_m2": -2.04, "asymmetry": 0.01, "Vzz_axis": "towards a neighbouring Pd", "isotope": "63Cu", "quadrupole_coupling_size_MHz": 10.8, "highest_NQR_line_MHz": 5.42}, "Pd": {"Vzz_1e21_V_per_m2": null}, "Te1": {"Vzz_1e21_V_per_m2": 11.1, "asymmetry": 0.79}, "Te2": {"Vzz_1e21_V_per_m2": -6.58, "asymmetry": 0.22}}}, "structure": {"cell": {"a": 13.003, "b": 4.154, "c": 7.16, "beta": 123.28}, "sites": [["Cu", "2a", 0, 0, 0], ["Pd", "4i", 0.2494, 0, 0.2417], ["Te", "4i", 0.1218, 0, 0.779], ["Te", "4i", 0.3759, 0, 0.7046]], "relaxed_in": "r²SCAN", "starting_structure": "a calculated one from the Alexandria database"}, "ground_state": {"method": "r²SCAN", "program": "dft", "energy_above_hull_meV_per_atom": 49, "magnetic_order": "none"}, "notes_on_the_results": {"notes": ["In 10²¹ V/m², Vzz comes out as +0.17 (asymmetry 0.22) at Pd. That isn't given as a value, since it changes much with the k-points.", "By Löwdin's projections, Cu's d orbitals hold 9.76 electrons, and dxy + dx²−y² − (dxz + dyz)/2 − dz² is −0.02, with z along the axis of Vzz. These counts move charge from anions to cations, so they compare only between sites with like neighbours, and to about 0.03 electron. A positive imbalance makes Vzz more positive, but uneven p orbitals, which aren't counted, often outweigh it.", "At Te1 and Te2, a coarser mesh of k-points may change the gradient by up to a quarter, or by 0.04 × 10²¹ V/m² where it is small."]}, "run_times": {"this_property": ["r²SCAN single point with electric field gradients, 2 runs (7 atoms): 27 s (2,400 k-points) and 27 s (1,215 k-points) on 16 vCPUs (AMD EPYC).", "r²SCAN single point (7 atoms, 540 k-points): 44 s on 4 vCPUs (AMD EPYC).", "Together these used 17 vCPU-minutes."]}}